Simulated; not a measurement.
{"formula": "Th2Te3O11", "space_group": "P2_1/c", "property": "refractive index and optical absorption", "method": {"name": "r²SCAN by independent particles, moved to HSE06's gap, without excitons, local fields, phonons or spin–orbit coupling", "program": "dft", "known_error": "In our tests on 54 crystals with direct gaps over 1.2 eV, it missed the refractive index measured below the gap by 3% on average, while Abbe numbers were about a quarter too high, and absorption near the edge was often only half the measured."}, "notes": ["If p, d or f levels of Te form a band edge, spin–orbit coupling mixes them, which can brighten a weak or forbidden transition, though not one that parity forbids, and can shrink the spread between polarisations.", "The remaining notes are on the crystal's structure and ground state.", "The gap in r²SCAN is typically 20 to 30% too narrow, by our tests."], "values": {"refractive_index_at_long_wavelengths": 2.1, "electronic_permittivity": 4.4, "refractive_index_at_589_nm": 2.15, "refractive_index_at_589_nm_by_polarisation": {"at 11° from c": 2.12, "along b": 2.14, "at 30° from a": 2.19}, "birefringence_at_long_wavelengths": 0.064, "birefringence_at_589_nm": 0.076, "abbe_number": 31, "onset_of_direct_absorption_at_1_per_μm_eV": 4.34, "onset_above_band_gap_eV": 0.11, "onset_of_direct_absorption_at_10_per_μm_eV": 4.81, "direct_absorption_at_589_nm_per_μm": 0, "efficiency_of_an_ideal_solar_cell_0.5_μm_thick_by_direct_absorption_percent": 0.0}, "structure": {"cell": {"a": 12.472, "b": 5.316, "c": 17.463, "beta": 130.69}, "sites": [["Th", "4e", 0.1489, 0.2285, 0.1013], ["Th", "4e", 0.3447, 0.2112, 0.3964], ["Te", "4e", 0.0553, 0.7058, 0.1918], ["Te", "4e", 0.248, 0.7437, 0.9965], ["Te", "4e", 0.4669, 0.6389, 0.3129], ["O", "4e", 0.0215, 0.6293, 0.072], ["O", "4e", 0.0827, 0.6014, 0.4672], ["O", "4e", 0.1456, 0.1115, 0.7363], ["O", "4e", 0.154, 0.5201, 0.8843], ["O", "4e", 0.2227, 0.594, 0.7393], ["O", "4e", 0.2419, 0.4969, 0.4217], ["O", "4e", 0.2705, 0.5172, 0.0886], ["O", "4e", 0.3464, 0.5068, 0.6143], ["O", "4e", 0.3818, 0.1809, 0.768], ["O", "4e", 0.4199, 0.6017, 0.0318], ["O", "4e", 0.4655, 0.6214, 0.4189]], "relaxed_in": "r²SCAN", "starting_structure": "a measured one from the Crystallography Open Database"}, "ground_state": {"method": "r²SCAN", "program": "dft", "energy_above_hull_meV_per_atom": 1, "magnetic_order": "none"}, "notes_on_the_results": {"notes": ["Every transition is moved up by 0.91 eV, which makes the least direct gap 4.26 eV, as in HSE06. The band gap in HSE06 is 4.23 eV, and without phonons nothing is absorbed between the two.", "The transition across r²SCAN's least direct gap, at Γ, is weak: its Kane energy 2|p|²/m is 0.09 eV, as a mean over polarisations. The first transition at that point whose mean Kane energy is 1 eV or more lies 0.56 eV higher.", "Some polarisation reaches 1 per μm at 4.32 eV, and at 4.69 eV all of them do, a spread of 0.37 eV. The first polarisation lies nearly perpendicular to the bc plane and the last at 15° from c, 82° apart.", "Up to 11 eV, the mean ε₂, smoothed by 0.1 eV, has peaks of 5.0 at 7.7 eV and 4.9 at 9.9 eV.", "The onsets share the error of HSE06's gap. In our tests on crystals other than halides to which it gave 4 to 6 eV, HSE06 missed 14 measured band gaps by 0.4 eV on average, nearly always too narrow, and 28 edges of absorption by as much, either way."]}, "run_times": {"this_property": ["HSE06 single point with band energies (64 atoms, 8 k-points, bands at 4 k-points): 53 s on 32 vCPUs (Intel Xeon).", "r²SCAN single point with independent-particle optics (64 atoms, 24 k-points, 12-point k-mesh for the optics, 560 bands, k·p interpolation between the k-points): 75 s on 16 vCPUs (AMD EPYC).", "r²SCAN single point with independent-particle optics (64 atoms, 24 k-points, 1 k-point for the optics, 195 empty bands): 93 s on 16 vCPUs (Intel Xeon).", "Together these used 73 vCPU-minutes."]}}